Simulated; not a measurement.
{"property": "formation energy and charge levels of a defect in a 2D semiconductor or insulator", "host": "monolayer GaSe (GaSe type)", "formula": "GaSe", "defect": "Sn on a site of Ga", "symbol": "Sn_Ga", "series": ["Atoms on a site of Ga, in monolayer GaSe, with what is put in changing", "Monolayers with Sn on the site of a cation, with the host changing"], "method": "Plane-wave PAW DFT in our DFT code, on a free-standing monolayer that repeats only in its plane, with no symmetry and no vibrations. r²SCAN+rVV10 made 63 rough relaxations in a cell of 48 sites at one k-point, from different sites, remade bonds, random moves and net spins, and from the lowest neutral shapes among 120 relaxations in the learned potential PET-MAD and in another. r²SCAN+rVV10 relaxed the lowest few at each charge in the main cell of 144 sites at Γ, and HSE06, which has no dispersion here, relaxed the lowest few of those, and each charge's shape at the next. r²SCAN+rVV10 also tried HSE06's lowest. rev-vdW-DF2 relaxed only r²SCAN+rVV10's lowest, or failing that HSE06's. Each of these three functionals has its own lattice, which is held. Forces were brought under 0.025 eV/Å. The charges from −2 to +2 were tried. The screened hybrid is a single point on HSE06's structure. It is r²SCAN with a share of exact exchange that follows the sheet's calculated screening, from 13% at short range to 100% at long range. Spin–orbit coupling is only in the values that name it, which are single points with any moment along the normal. Each listed charge's lowest state in the main cell was tested by our DFT code's search for lower electronic states. A charged cell is corrected to a lone defect by our own form of the dielectric-slab correction (after Komsa and others, Phys. Rev. X 4, 031044), with r²SCAN+rVV10's static polarisabilities and the far atoms' potentials.", "lab_check_and_known_error": "This kind missed its lab check for levels, sites and ionisation energies, and passed it for the type of doping. The levels were measured by tunnelling in Mo and W dichalcogenides on substrates, while these sheets are free, and are themselves uncertain by 0.1 to 0.35 eV. With spin–orbit shifts added, HSE06's one-electron levels missed 21 measured depths by 0.30 eV on average (14% of the gap, against a mark of 10%), mostly by being shallower, and ordered 87% of clearly different pairs rightly. Its charge transition levels missed 12 by 0.29 eV (15%), the screened hybrid's by 0.27 (14%), and both ordered only 55% rightly. HSE06 had the measured type of doping in 24 of 26 cases, and the site, shape or spin in 10 of 14, some of them measured on thicker crystals, and two hosts' ionisation energies missed by 3% on average. Before doubtful measurements were set aside those were 25 of 29, 10 of 15 and, for three hosts, 6%. No formation energy was checked against a measurement. In r²SCAN+rVV10, and mostly in Mo and W dichalcogenides, a cell about twice as large moved formation energies and levels by 0.02 eV on average (under 1% of the mean energy or gap), though a shallow carrier's can move by 0.2. In that functional VASP repeated 49 formation energies to 0.02 eV on average (0.7% of their mean size), and 99 levels to under 0.01 eV (0.3% of the gap). In 59 cases from across this kind, a search with three times the starts found an HSE06 state that was over 0.1 eV lower (4% of a typical gap) at 10 of 195 charges, by up to 0.85 eV, though at none in a Mo or W dichalcogenide.", "definitions": "A defect counts as named while its guests stay near their sites and no other atom leaves its own by most of a bond. Other defects of the same atoms, such as swaps, weren't searched in full. Charge transition levels are thermodynamic, between the lowest shapes and spins found at each charge, and include the weakly screened energy of charging a sheet in vacuum. Of the band gaps, only the screened hybrid's and G₀W₀'s have that energy too, so a level just beyond another method's edge (a negative depth) can be inside a free sheet's gap. The screened hybrid's depths can be a few tenths of an eV too large, as its gap is mostly wider than G₀W₀'s and lacks spin–orbit coupling. A substrate or a dielectric would narrow the gap, and make donors and acceptors shallower. A carrier spreads over the cell if its mean weight on the outer half of the atoms is over 60% of that on all. A charge that is only such a carrier isn't counted, and a method that doesn't hold a charge has no value for its levels. A defect that is positive at mid-gap acts as a donor, and one that is negative as an acceptor, while a neutral one may still be a deep trap. There two charges are given where a level lies within 0.1 eV, and a neutral defect's spread carrier counts as given up. The screening length is 2π times the in-plane polarisability. One-electron levels are Kohn–Sham eigenvalues above that method's valence band, aligned by the far atoms with no charge correction. They're among the ten bands on either side of the last filled one, less those that spread over the cell. Without spin or spin–orbit coupling each holds two electrons. HSE06's solid reservoirs have r²SCAN+rVV10's cells, which are scaled to its own minimum unless they hold layers, chains or molecules. In a limit that is rich in one of the host's elements, the monolayer sets the other's, and no further compound is considered. A method in which the monolayer is unstable against its elements has no such limits. Heights count from the bent sheet, and nearest atoms are in Å from the defect's middle, with z along the normal. Moments are Hirshfeld's. A small v is a vacancy.", "notes": ["At the charge +2, r²SCAN+rVV10 didn't hold a further hole at the defect.", "In r²SCAN+rVV10 the level to the charge -2 lies well inside the conduction band, and isn't listed."], "host_values": {"lattice_constants_Å": {"HSE06": [3.776], "r²SCAN+rVV10": [3.751], "rev-vdW-DF2": [3.793]}, "bonds_in_HSE06_Å": {"Ga–Ga": [2.46], "Ga–Se": [2.47]}, "band_gap_eV": {"HSE06": 2.85, "screened hybrid": 3.74, "r²SCAN+rVV10": 2.59, "rev-vdW-DF2": 1.86, "r²SCAN+rVV10 with spin–orbit coupling": 2.57, "G₀W₀ from r²SCAN, on HSE06's structure": 3.68}, "valence_band_from_the_vacuum_eV": {"HSE06": -6.31, "screened hybrid": -6.79, "r²SCAN+rVV10": -6.08, "rev-vdW-DF2": -6.02, "r²SCAN+rVV10 with spin–orbit coupling": -6.06}, "static_screening_length_in_r²SCAN+rVV10_Å": 37.5, "carriers_trapped_by_the_perfect_sheet": {"about": "In the same cells and methods, the sheet with no defect was searched for a pair of holes or of electrons that traps itself, from joined atoms and broken bonds, and in HSE06 for a single carrier, from a few distortions. A positive depth means that they are lower trapped than in the band, and a negative one that the state is metastable. No barrier to trapping was calculated, and none of this was checked against a measurement.", "states": [{"carriers": "two electrons", "structure_in_HSE06": "One Ga lies 0.44 Å inwards and 0.91 Å sideways from a site of Ga, with 2 Ga at 2.42 and 2.65 Å and 2 Se at 2.49 Å. From it, that site's other neighbours are 1 Se at 3.48 Å. One Ga lies 0.45 Å inwards and 0.92 Å sideways from a site of Ga, with 2 Ga at 2.42 and 2.65 Å and 2 Se at 2.48 and 2.50 Å. From it, that site's other neighbours are 1 Se at 3.50 Å. Those two sites are 4.51 Å apart.", "transition": "(0/-2)", "below_the_conduction_band_eV": {"HSE06": -0.55, "screened hybrid": -0.11, "r²SCAN+rVV10": -0.57}}, {"carriers": "a hole", "structure_in_HSE06": "No bond is made or broken. The largest moment is 0.08 μB, on Se.", "transition": "(+1/0)", "above_the_valence_band_eV": {"HSE06": -0.27, "screened hybrid": 0.17}}, {"carriers": "two holes", "structure_in_HSE06": "Of the host's atoms, these have drawn apart: Ga–Ga from 2.46 to 4.26 Å.", "transition": "(+2/0)", "above_the_valence_band_eV": {"HSE06": -0.57, "screened hybrid": -0.21, "r²SCAN+rVV10": -0.91}}]}, "formation_energy_eV_per_formula_unit": {"HSE06": -1.42, "r²SCAN+rVV10": -1.26, "rev-vdW-DF2": -1.06}}, "formation_energy_when_neutral_eV": {"from α-Sn and solid Ga (Cmce)": {"HSE06": 1.89, "r²SCAN+rVV10": 1.79, "rev-vdW-DF2": 1.52}, "on the two limits": "They are lower bounds, since a guest's own compounds with the host's elements may form first, which can raise them by several eV.", "Ga-rich, with Sn from α-Sn": {"HSE06": 1.89, "r²SCAN+rVV10": 1.79, "rev-vdW-DF2": 1.52}, "Se-rich, with Sn from α-Sn": {"HSE06": 0.47, "r²SCAN+rVV10": 0.53, "rev-vdW-DF2": 0.47}}, "charge_with_the_Fermi_level_at_mid_gap": {"HSE06": "+1", "screened hybrid": "+1", "r²SCAN+rVV10": "+1", "rev-vdW-DF2": "+1"}, "charges_stable_within_the_gap": {"HSE06": [1, 0, -1], "screened hybrid": [1, 0, -1]}, "charge_transition_levels": [{"transition": "(+1/0)", "from_the_vacuum_eV": {"HSE06": -4.47, "screened hybrid": -4.53, "r²SCAN+rVV10": -4.54, "rev-vdW-DF2": -4.76, "r²SCAN+rVV10 with spin–orbit coupling": -4.53}, "above_the_valence_band_eV": {"HSE06": 1.84, "screened hybrid": 2.26, "r²SCAN+rVV10": 1.54, "rev-vdW-DF2": 1.26, "r²SCAN+rVV10 with spin–orbit coupling": 1.52}, "below_the_conduction_band_eV": {"HSE06": 1.0, "screened hybrid": 1.48, "r²SCAN+rVV10": 1.05, "rev-vdW-DF2": 0.61, "r²SCAN+rVV10 with spin–orbit coupling": 1.04}}, {"transition": "(0/-1)", "from_the_vacuum_eV": {"HSE06": -4.01, "screened hybrid": -4.0, "r²SCAN+rVV10": -4.01, "rev-vdW-DF2": -4.29, "r²SCAN+rVV10 with spin–orbit coupling": -4.01}, "above_the_valence_band_eV": {"HSE06": 2.3, "screened hybrid": 2.8, "r²SCAN+rVV10": 2.07, "rev-vdW-DF2": 1.73, "r²SCAN+rVV10 with spin–orbit coupling": 2.05}, "below_the_conduction_band_eV": {"HSE06": 0.55, "screened hybrid": 0.94, "r²SCAN+rVV10": 0.52, "rev-vdW-DF2": 0.14, "r²SCAN+rVV10 with spin–orbit coupling": 0.52}}], "agreement_of_the_methods": "HSE06, r²SCAN+rVV10 and rev-vdW-DF2 agree on the sign of the formation energy from the elements, and span 0.37 eV, or 20% of the largest. HSE06, screened hybrid, r²SCAN+rVV10 and rev-vdW-DF2 agree on its charge at mid-gap. From the vacuum, the 4 functionals' (+1/0) levels span 0.29 eV, or 10% of HSE06's gap. From the vacuum, the 4 functionals' (0/-1) levels span 0.29 eV, or 10% of HSE06's gap.", "states": [{"charge": 1, "method": "HSE06", "net_spin_μB": 0, "structure": "One Sn lies on a site of Ga, with 3 Se at 2.58 Å and 1 Ga at 2.67 Å.", "Bader_charges_e": ["Sn +0.87"], "one_electron_levels_in_the_gap_eV": {"HSE06": ["2.63: empty, 56% on Se, 31% on Ga, 12% on Sn", "2.79 (×2): empty, 47% on Ga, 40% on Se, 13% on Sn"], "r²SCAN+rVV10 with spin–orbit coupling": ["2.20 (×2): empty", "2.36 (×4): empty"]}, "charge_correction_eV": 0.74, "nearest_atoms": ["Sn 0.00 0.00 1.16", "Se 1.96 -1.13 2.41", "Se 0.00 2.26 2.41", "Se -1.96 -1.13 2.41", "Ga 0.00 0.00 -1.51"]}, {"charge": 0, "method": "HSE06", "net_spin_μB": 1, "structure": "One Sn lies 0.06 Å inwards and 0.33 Å sideways from a site of Ga, with 3 Se at 2.69 (×2) and 2.70 Å and 1 Ga at 2.70 Å.", "largest_moments_μB": ["Sn 0.21", "Ga 0.17", "Se 0.14", "Se 0.12", "Se 0.11"], "Bader_charges_e": ["Sn +0.76"], "one_electron_levels_in_the_gap_eV": {"HSE06": ["1.59: up, filled, 49% on Se, 30% on Ga, 21% on Sn", "2.43: down, empty, 49% on Se, 33% on Ga, 17% on Sn"], "r²SCAN+rVV10 with spin–orbit coupling": ["1.44: filled", "2.03: empty", "2.53 (×2): empty"]}, "nearest_atoms": ["Sn 0.00 0.00 1.17", "Se -2.10 -1.22 2.33", "Se 1.77 -1.43 2.59", "Se -0.35 2.25 2.62", "Ga -0.40 -0.26 -1.50", "Ga 1.57 3.14 1.34", "Ga 3.51 -0.22 1.32", "Ga -2.13 -3.39 1.16", "Ga -4.00 -0.16 1.16"]}, {"charge": -1, "method": "HSE06", "net_spin_μB": 0, "structure": "One Sn lies 0.13 Å inwards and 0.57 Å sideways from a site of Ga, with 1 Ga at 2.71 Å and 3 Se at 2.79 (×2) and 2.81 Å. The sheet bends by 0.2 Å across the cell.", "Bader_charges_e": ["Sn +0.72"], "one_electron_levels_in_the_gap_eV": {"HSE06": ["0.05 (×2): filled, 64% on Se, 36% on Ga", "1.50: filled, 50% on Se, 33% on Ga, 18% on Sn"], "r²SCAN+rVV10 with spin–orbit coupling": ["0.04 (×4): filled", "1.40 (×2): filled"]}, "charge_correction_eV": 0.73, "nearest_atoms": ["Sn 0.00 0.00 1.12", "Se -2.21 -1.28 2.30", "Ga -0.79 -0.47 -1.42", "Se 1.61 -1.63 2.71", "Se -0.61 2.21 2.72", "Ga 1.31 3.01 1.40", "Ga 3.27 -0.38 1.40", "Ga -2.31 -3.42 1.10", "Ga -4.11 -0.29 1.11", "Ga -2.36 3.05 1.27", "Ga 1.46 -3.57 1.26"]}], "run_times": ["r²SCAN+rVV10 single point in our DFT code (48 atoms): 17 s on 4 vCPUs (AMD EPYC).", "r²SCAN+rVV10 rough relaxations of the search, up to eight in turn, in our DFT code, 15 runs (48 atoms): 81 to 4,219 s each on 4 vCPUs (AMD EPYC, Intel Xeon).", "relaxations with a learned potential, and not DFT (48 atoms): 5 s on one shared H100.", "relaxations with the learned potential PET-MAD, and not DFT (48 atoms): 65 s on 16 vCPUs (Intel Xeon).", "r²SCAN+rVV10 single point in our DFT code, 5 runs (144 atoms): 64 to 214 s each on 16 vCPUs (AMD EPYC).", "r²SCAN+rVV10 relaxation in our DFT code, 6 runs (144 atoms): 153 to 340 s each on 16 vCPUs (AMD EPYC, Intel Xeon).", "HSE06 single point in our DFT code (144 atoms): 14 s on one H200.", "HSE06 relaxation in our DFT code, 6 runs (144 atoms): 16 to 32 s each on one H200.", "HSE06 relaxation in our DFT code (144 atoms): 18 s on one H100.", "HSE06 search for a lower electronic state in our DFT code, 3 runs (144 atoms): 38 to 49 s each on one H200.", "r²SCAN+rVV10 search for a lower electronic state in our DFT code, 3 runs (144 atoms): 256 to 262 s each on 16 vCPUs (AMD EPYC).", "screened hybrid single point in our DFT code (144 atoms): 48 s on one H200.", "screened hybrid single point with a search for a lower electronic state in our DFT code, 3 runs (144 atoms): 56 to 135 s each on one H200.", "rev-vdW-DF2 single point in our DFT code (144 atoms): 47 s on 16 vCPUs (AMD EPYC).", "rev-vdW-DF2 relaxation with a search for a lower electronic state in our DFT code, 3 runs (144 atoms): 125 to 439 s each on 16 vCPUs (AMD EPYC).", "r²SCAN+rVV10 spin–orbit single point in our DFT code (144 atoms): 16 s on one H200.", "r²SCAN+rVV10 spin–orbit single point with a search for a lower electronic state in our DFT code, 3 runs (144 atoms): 17 to 44 s each on one H200."]}